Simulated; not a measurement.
{"formula": "GaAs", "space_group": "F-43m", "property": "point defect", "of": {"defect": "In on Ga's site"}, "method": {"name": "HSE06 supercell at one k-point, with the atoms relaxed from where r²SCAN left them after a search in PBEsol, and corrected for its size, with r²SCAN's changes of energy in a larger supercell of 128 atoms", "program": "VASP 6.6.1, with our DFT code for the band gap and the permittivities, and pydefect 0.10.1 for the correction", "known_error": "This sort of defect wasn't checked systematically, but donors' levels deeper than 0.1 eV were 0.3 eV from measured ones on average, and anion vacancies' 0.5 eV; those tests had no larger supercell and no relaxation in the hybrid. This method failed a later check on impurities of many sorts, though it would have passed without the cases in Ge. It missed 11 of 52 measured levels, and we allowed at most a fifth. With each missed one put at a band edge, it was off by 17% of the gap on average, and a guess of mid-gap by 24%. That leaves out 54 more, which it hadn't settled or hadn't been run for. Of the 33 in hosts other than Ge it missed 2, and was off by 9%, against that guess's 24%."}, "notes": ["An electron that might trap itself beside it wasn't sought. Only the nearest neighbours are listed, so longer bonds may be left out."], "structure": {"cell": {"a": 5.666}, "sites": [["Ga", "4a", 0, 0, 0], ["As", "4c", 0.25, 0.25, 0.25]], "relaxed_in": "r²SCAN", "starting_structure": "a measured one from the Crystallography Open Database"}, "values": {"host_band_gap_eV": 1.35, "stable_charges": [0], "transition_levels": []}, "ground_state": {"method": "r²SCAN", "program": "our DFT code", "energy_above_hull_meV_per_atom": 0, "magnetic_order": "none"}, "notes_on_the_results": {"notes": ["Charges from +2 to −2 were calculated, in a supercell of 54 atoms whose images lie 12.0 Å apart. There, at one mean-value k-point, away from Γ, VASP relaxed 14 defect structures with PBEsol, and then, with r²SCAN, the best at each charge that the defect held. A relaxation stops, often at its first step in the second functional, once it is predicted to gain under 4 meV more in the first or 8 meV in the second, and that gain is counted. One that runs out of steps may have up to 50 meV left. The size correction (after Kumagai and Oba) uses a static permittivity of 13.6.", "VASP then relaxed the perfect cell and one of the defect's structures in HSE06, on the same lattice. The perfect cell's atoms hardly moved. The valence-band top is the perfect cell's highest level, moved by r²SCAN's step from its k-point to the true top, and the gap of 1.4 eV is HSE06's by our DFT code.", "With r²SCAN, VASP also relaxed the states that are stable or nearly so in a larger supercell, of 128 atoms whose images lie 16.0 Å apart, and corrected them likewise. That changed their energies by −0.03 eV at 0. HSE06 wasn't run in that cell, and its energies at those charges are given the same changes.", "The defect is neutral at every Fermi level, with no level found in the gap. No positive state was found to be stable in the gap. No negative state was found to be stable in the gap.", "Counting from the valence-band top, the study from r²SCAN's energies, in the same gap, has no level in the gap.", "At a charge of 0, it has 4 As at 2.57 Å, where Ga had 4 As at 2.45 Å.", "The defect's own relaxation in HSE06 gained 0.00 eV at 0.", "The functionals r²SCAN, HSE06 and DD-RSH-CAM agree that this defect stays neutral, with no donor or acceptor level. These results aren't independent: each hybrid starts from r²SCAN's structures and spins and tries no other charge, and r²SCAN takes HSE06's band edges.", "Across a series of dopants on Ga's site in this crystal, r²SCAN, HSE06 and DD-RSH-CAM mostly agree on the trend of the levels that all three give as values. Among 19 dopants, 142 pairs of those levels have the same charges and lie at least 5% of the gap apart in some functional, and all three put 128 of these pairs in the same order. That leaves out any level that one of them doesn't settle, on which they may agree less. On whether a dopant can turn positive, negative, both or neither anywhere in the gap, they agree for 26 of the 29 whose stable charges all three give.", "The remaining notes are on the crystal's structure and ground state.", "At its size, the gap in r²SCAN is typically 20 to 40% too narrow, by our tests, and can be under half the real one."]}, "run_times": {"this_property": ["Our DFT code, r²SCAN single point (2 atoms, 6×6×6 k-mesh): 3 s on 4 vCPUs (AMD EPYC).", "Our DFT code, HSE06 single point with band energies (2 atoms, 7×7×7 k-mesh, bands at 1 k-point): 8 s on 16 vCPUs (AMD EPYC).", "Our DFT code, r²SCAN single point with band energies (2 atoms, 7×7×7 k-mesh, bands at 4 k-points): 4 s on 4 vCPUs (AMD EPYC).", "Our DFT code, r²SCAN DFPT Γ-point phonons, permittivity and Born charges with their ground state (2 atoms, 8×8×8 k-mesh, further k-points of its own for the field's response): 16 s on 4 vCPUs (Intel Xeon).", "pydefect, finite-size charge corrections, 11 runs: 2 s each on 4 vCPUs, summing to 22 s.", "Its runs, timed or not, include those on the perfect crystal, and the semilocal search for the defect's structures."]}}